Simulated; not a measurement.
{"formula": "MgCdS2", "space_group": "P3m1", "property": "Seebeck coefficient against doping and temperature", "of": {"carriers": "electrons"}, "method": {"name": "Boltzmann equation at a constant relaxation time, on HSE06's bands with spin–orbit coupling, as our own script fitted them to its levels and r²SCAN's", "program": "The DFT code and BoltzTraP2 26.3.1", "known_error": "In our only tests with gaps over 1 eV in r²SCAN, on three oxides and TiCoSb, whose gaps reach 2.2 eV, it fell short of all 14 measured coefficients, typically by a third."}, "notes": ["BoltzTraP2 interpolated the bands from 127 k-points that symmetry leaves distinct, and misses further points near the edges by about 1 meV.", "Each mass is that of one parabolic band with as many electrons and the same conductivity or Seebeck coefficient.", "The values without an axis are for grains of all orientations side by side.", "While one sign of carrier conducts, the coefficient depends on how the relaxation time changes with energy, and not on its length. The second set of values has scattering in proportion to the density of states, which in doped crystals missed measurements by more, nearly always falling short, and sometimes had the wrong sign.", "The highest power factor is sought among the dopings of 10¹⁷ to 10²¹ per cm³ that give the coefficient the carriers' own sign, and leave the Fermi level within 0.5 eV of the gap.", "Doping only moves the Fermi level in the static crystal's bands, which is crude at 10²¹ per cm³. Phonon drag and polarons are left out, and whether the crystal can be so doped or so heated isn't calculated.", "The remaining notes are on the crystal's structure and ground state.", "The gap in r²SCAN is typically 20 to 30% too narrow, by our tests."], "caution": "Some of these results are doubtful; see the notes after them.", "values": {"net_doping_per_cm3": [1e+18, 1e+19, 1e+20, 1e+21], "seebeck_coefficient_microvolt_per_K": {"300 K": [-302, -127, -33, null], "600 K": [-392, -203, -66, null], "900 K": [-446, -253, -95, null]}, "seebeck_coefficient_with_scattering_by_density_of_states_microvolt_per_K": {"300 K": [-253, -90, -16, null], "600 K": [-341, -156, -34, null], "900 K": [-392, -201, -54, null]}, "seebeck_coefficient_by_axis_microvolt_per_K": {"a": {"300 K": [-302, -127, -33, null], "600 K": [-392, -203, -66, null], "900 K": [-446, -253, -95, null]}, "c": {"300 K": [-302, -127, -33, null], "600 K": [-392, -203, -66, null], "900 K": [-447, -254, -96, null]}}, "conductivity_over_relaxation_time_1e18_per_ohm_m_s": {"300 K": [0.12, 1.2, 10, null], "600 K": [0.12, 1.1, 10, null], "900 K": [0.11, 1.1, 9.8, null]}, "conductivity_over_relaxation_time_by_axis_1e18_per_ohm_m_s": {"a": {"300 K": [0.12, 1.2, 10, null], "600 K": [0.12, 1.2, 10, null], "900 K": [0.11, 1.1, 9.9, null]}, "c": {"300 K": [0.12, 1.2, 10, null], "600 K": [0.12, 1.1, 10, null], "900 K": [0.11, 1.1, 9.8, null]}}, "fermi_level_above_the_conduction_band_bottom_eV": {"300 K": [-0.02, 0.07, 0.32, null], "600 K": [-0.1, 0.03, 0.31, null], "900 K": [-0.21, -0.01, 0.29, null]}, "conductivity_mass_in_electron_masses": {"300 K": [0.23, 0.24, 0.28, null], "600 K": [0.24, 0.25, 0.28, null], "900 K": [0.25, 0.26, 0.29, null]}, "seebeck_mass_in_electron_masses": {"300 K": [0.22, 0.23, 0.24, null], "600 K": [0.23, 0.23, 0.24, null], "900 K": [0.23, 0.23, 0.24, null]}, "highest_power_factor_over_relaxation_time_1e10_W_per_m_K2_s": {"300 K": 1.9, "600 K": 5.3, "900 K": 9.5}, "doping_at_that_power_factor_per_cm3": {"300 K": 9e+18, "600 K": 3e+19, "900 K": 5e+19}, "seebeck_coefficient_at_that_power_factor_microvolt_per_K": {"300 K": -134, "600 K": -135, "900 K": -137}, "gap_of_these_bands_eV": 3.0}, "structure": {"cell": {"a": 4.093, "c": 6.627}, "sites": [["Mg", "1a", 0, 0, 0], ["Cd", "1b", "1/3", "2/3", 0.4938], ["S", "1a", 0, 0, 0.6296], ["S", "1b", "1/3", "2/3", 0.1094]], "relaxed_in": "r²SCAN", "starting_structure": "a calculated one from the Open Quantum Materials Database"}, "ground_state": {"method": "r²SCAN", "program": "dft", "energy_above_hull_meV_per_atom": 16, "magnetic_order": "none"}, "notes_on_the_results": {"notes": ["The bands are r²SCAN's, corrected by a fit to HSE06's own levels at 60 k-points. Near the edges the fit misses a point that is left out of it by about 1 meV, on average.", "The bands have a gap of 3.00 eV, against a gap of 2.48 eV in r²SCAN with spin–orbit coupling.", "Within 0.3 eV of their bottom, the conduction bands have minima at Γ (one valley).", "A null Seebeck coefficient at one doping is where the Fermi level would lie over 0.5 eV beyond the gap, which wasn't calculated."]}, "run_times": {"this_property": ["r²SCAN+SOC single point with band energies, 4 runs (4 atoms, 144 k-points): from 9 s (bands at 12 k-points) to 23 s (bands at 47 k-points) on 4 vCPUs, summing to 61 s.", "Gaussian-process model of a hybrid's correction to the bands, 3 runs: 1 to 2 s each on 4 vCPUs (AMD EPYC), summing to 5 s.", "HSE06+SOC single point with band energies, 2 runs (4 atoms, 75 k-points, light settings): 54 s (bands at 20 k-points) and 72 s (bands at 28 k-points) on 16 vCPUs (AMD EPYC).", "BoltzTraP2, band interpolation and Boltzmann transport (4 atoms, 12 bands, 127 irreducible k-points): 6 s on 4 vCPUs (AMD EPYC).", "BoltzTraP2, band interpolation and search for valleys (4 atoms, 12 bands, 127 irreducible k-points): 3 s on 4 vCPUs (AMD EPYC).", "Together these used 39 vCPU-minutes."]}}